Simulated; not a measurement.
{"title": "First ligand exchange, on β-Si₃N₄(0001) with 6.0 NH₂ and 6.0 NH per nm²: HfCp(NMe₂)₃ binds at N–H and loses NMe₂ as HNMe₂", "sort": "first ligand exchange", "process": "Steps of this sort occur in a precursor's half-cycle of atomic layer deposition. These molecules and this surface are one of many combinations that were calculated for comparison, and need not be a working process.", "equation": "N–H* + HfCp(NMe₂)₃ → N–Hf(C₅H₅)(NMe₂)₂* + HNMe₂", "notation": "A star marks what is bound to the surface. Cp is cyclopentadienyl and NMe₂ is dimethylamido.", "surface": "β-Si₃N₄(0001) with 6.0 NH₂ and 6.0 NH per nm²", "molecules": ["HfCp(NMe₂)₃, (cyclopentadienyl)tris(dimethylamido)hafnium", "HNMe₂, dimethylamine"], "series": [{"series": "on several surfaces: HfCp(NMe₂)₃ binds at X–H and loses NMe₂ as HNMe₂", "what_changes": "the surface", "here": "β-Si₃N₄(0001) with 6.0 NH₂ and 6.0 NH per nm²"}, {"series": "on β-Si₃N₄(0001) with 6.0 NH₂ and 6.0 NH per nm²: M(C₅H₅)(NMe₂)₃ binds at N–H and loses NMe₂ as HNMe₂", "what_changes": "the central atom M", "here": "Hf"}, {"series": "on β-Si₃N₄(0001) with 6.0 NH₂ and 6.0 NH per nm²: a precursor of Hf binds at N–H and loses NMe₂ as HNMe₂", "what_changes": "the rest of the precursor", "here": "HfCp(NMe₂)₃"}, {"series": "on β-Si₃N₄(0001) with 6.0 NH₂ and 6.0 NH per nm²: HfCp(NMe₂)₃ binds at N–H and loses L as HL", "what_changes": "which ligand L reacts", "here": "NMe₂"}], "method": {"slab": "The slab was cut from the bulk crystal, with five atomic planes. Its lowest layers are held at the bulk's places, and their cut bonds are capped with H. Its top was annealed with the learned potential PET-MAD-S 1.6, and r²SCAN+rVV10 then chose among several forms. The cell has r²SCAN+rVV10's own lattice constants. The crystal's own narrow channels run straight through the slab, to its held back. For this record DFT relaxed all but the 60 held atoms of the slab's 159 (Si₄₅N₆₉H₄₅), in a periodic cell of 13.16 by 13.16 Å at 120° (1.50 nm²) that is 30 Å high.", "dft": "Plane-wave PAW DFT in our DFT code, with a cutoff of 510 eV (around which the plane waves fade out), the Γ point alone, Gaussian smearing of 0.01 eV and a dipole correction. Each gas is one molecule in a box, at the same cutoff. Structures were converged on r²SCAN+rVV10's own forces, to 0.03 eV/Å unless a doubt says otherwise, by our optimiser, in which a learned potential only chooses the next point. Each energy is then a single point with a search for lower electronic states, magnetic ones included. The values in HSE06-D3(BJ), rev-vdW-DF2, RPBE and ωB97M-V are such single points on r²SCAN+rVV10's structures, and not those methods' own minima or saddles. RPBE has no dispersion term, so can put a state that dispersion binds, as it does a large adsorbed molecule, far too high.", "search": "Paths were searched with the potential PET-MAD (PET-MAD-S 1.6, learned from r²SCAN without spin), with D3(BJ) added. From 18 choices of reacting atoms it relaxed 224 poses with the bonds half made, tried to climb from 32 of them to saddles, and drove the bonds from 20 other starts, and found 43 paths, repeats included. The choices were of these sorts: at an NH₂ bonded to one Si, with that group's own hydrogen; at an NH bonded to two Si, with that group's own hydrogen; at an NH₂ bonded to one Si, with the proton of a neighbour, an NH bonded to two Si; at an NH bonded to two Si, with the proton of a neighbour, an NH₂ bonded to one Si; at an NH bonded to two Si, with that group's own hydrogen, from a start that also touches an NH₂ bonded to one Si; at an NH₂ bonded to one Si, with that group's own hydrogen, from a start that also touches an NH bonded to two Si; at an NH₂ bonded to one Si, with that group's own hydrogen, from a start that also touches an NH₂ bonded to one Si. A second learned potential made 190 further searches for saddles and relaxed 200 poses of the adsorbed gas. The path that is given began as the second potential's proposal. 10 of the lowest paths were then tried in DFT. The record gives one that runs downhill from the gas if there is one, and otherwise the lowest, preferring those without side reactions. Each saddle has a negative curvature in DFT, and was followed down on both sides. A lower path, or another reaction altogether, may exist. Any barrier between the gas and the path's start wasn't searched for in DFT.", "zero_point_terms": "They are harmonic, from the vibrations of 18 atoms at and around the reacting bonds, with all the others held. Each is for r²SCAN+rVV10's own states, and needn't suit a method whose value is between others. None is given for a value whose free molecule isn't wholly among those atoms.", "warnings": "The optimiser's points go through the program's interface for dynamics, which can warn of a trajectory's energy whenever the search jumps to an unrelated structure. A real change of electronic state at a given structure shows against its single point, and is then listed as a doubt."}, "known_errors": ["This sort of step missed our check against measurements. Against 4 measured apparent activation energies, of silanes with silica's OH and of water with Al–CH₃, with zero-point terms added, r²SCAN+rVV10 was off by 0.27 eV on average (31% of their mean size), and too low in 2. On the same structures the error was 0.26 eV (30%) in HSE06-D3(BJ), 0.28 eV (33%) in rev-vdW-DF2, 0.48 eV (56%) in RPBE. Of 5 differences over 0.3 eV between those cases, r²SCAN+rVV10 had the right sign in 3, and was off by 0.45 eV (55%) on average. One reference was measured in supercritical CO₂, and one is our slope through two measured rates. No barrier of a metal precursor, or on a nitride, was checked. As a rough test of energies, one molecule's ligand exchanges in r²SCAN+rVV10 released this share of a whole cycle's measured heat, which includes the film's condensation: 72% for Al₂O₃.", "In 97 random steps of this kind, searched with one potential, a second search with twice the tries found a path more than 0.1 eV lower, or one with no barrier, in 16, where barriers averaged 0.9 eV. Three slower ones hadn't ended, and neither search can find a mechanism that wasn't among its routes.", "On our structures, mostly of non-metals, VASP's single points repeated 133 of r²SCAN+rVV10's barriers to 0.008 eV on average (1% of their mean size), and 159 reaction energies to 0.012 eV (1%). A finer k-mesh moved such values by under 0.01 eV on average (under 1%), and by 0.17 eV at most.", "Energies are electronic ones, extrapolated to no smearing, with no zero-point, thermal or entropy terms and no spin–orbit coupling. They hold for this slab and coverage, and the slab's size wasn't varied for this case."], "doubts": ["Some of these results are doubtful; see the notes after them."], "reacting_bonds": {"site_and_mechanism": "at an NH₂ bonded to one Si, with that group's own hydrogen, from a start that also touches an NH₂ bonded to one Si (as the search began, since a pair that it drew together doesn't meet on the path)", "bonds_to_form": ["H147–N181", "Hf160–N143"], "bonds_to_break": ["N143–H147"], "pairs_that_the_search_drew_together": ["Hf160–N134"], "bonds_free_to_break_or_stay": ["Hf160–N181"]}, "outcome": "One saddle was found on the path.", "values": [{"quantity": "barrier", "definition": "The energy of the saddle less that of the adsorbed complex. The path itself starts 0.16 eV above the latter, and no barrier between those two was calculated.", "eV": {"r²SCAN+rVV10": 1.17, "HSE06-D3(BJ)": 1.16, "rev-vdW-DF2": 1.25, "RPBE": 2.03, "ωB97M-V": 1.19}, "agreement": "The slab's 4 methods with dispersion span 0.09 eV, or 8% of r²SCAN+rVV10's value.", "zero_point_term_to_add_eV": {"r²SCAN+rVV10": -0.1}}, {"quantity": "saddle's energy from the gas", "definition": "The energy of the saddle less that of the reactants apart. It's negative where the saddle lies below the gas's level.", "eV": {"r²SCAN+rVV10": 0.28, "HSE06-D3(BJ)": 0.23, "rev-vdW-DF2": 0.5, "RPBE": 2.59, "ωB97M-V": 0.26}, "agreement": "The slab's 4 methods with dispersion agree on the sign, and span 0.27 eV, or 96% of r²SCAN+rVV10's value. RPBE, without dispersion, has the same sign as r²SCAN+rVV10."}, {"quantity": "reverse barrier", "definition": "The energy of the saddle less that of the path's end.", "eV": {"r²SCAN+rVV10": 0.27, "HSE06-D3(BJ)": 0.3, "rev-vdW-DF2": 0.24, "RPBE": 0.14, "ωB97M-V": 0.43}, "agreement": "The slab's 4 methods with dispersion span 0.19 eV, or 70% of r²SCAN+rVV10's value.", "zero_point_term_to_add_eV": {"r²SCAN+rVV10": -0.15}}, {"quantity": "largest rise", "definition": "Each method's own largest rise from one state to a later one, between the reactants and the products, among the states that it calculated. In r²SCAN+rVV10 it's from the adsorbed complex to the saddle.", "eV": {"r²SCAN+rVV10": 1.17, "HSE06-D3(BJ)": 1.16, "rev-vdW-DF2": 1.25, "RPBE": 2.59, "ωB97M-V": 1.19}, "agreement": "The slab's 4 methods with dispersion span 0.09 eV, or 8% of r²SCAN+rVV10's value.", "zero_point_term_to_add_eV": {"r²SCAN+rVV10": -0.1}}, {"quantity": "adsorption energy", "definition": "The energy of the adsorbed complex less that of the reactants apart. It's negative where the gas binds, before it reacts. Only places near the reacting sites were searched.", "eV": {"r²SCAN+rVV10": -0.89, "HSE06-D3(BJ)": -0.92, "rev-vdW-DF2": -0.74, "RPBE": 0.56, "ωB97M-V": -0.93}, "agreement": "The slab's 4 methods with dispersion agree on the sign, and span 0.19 eV, or 21% of r²SCAN+rVV10's value. RPBE, without dispersion, has the opposite sign to r²SCAN+rVV10."}, {"quantity": "reaction energy", "definition": "The energy of the products apart less that of the reactants apart. It's negative where the step releases energy. The surface after was relaxed from this path's end, and may not be in its lowest form.", "eV": {"r²SCAN+rVV10": -0.42, "HSE06-D3(BJ)": -0.62, "rev-vdW-DF2": -0.29, "RPBE": 0.69, "ωB97M-V": -0.53}, "agreement": "The slab's 4 methods with dispersion agree on the sign, and span 0.33 eV, or 79% of r²SCAN+rVV10's value. RPBE, without dispersion, has the opposite sign to r²SCAN+rVV10."}, {"quantity": "reaction energy to the lowest product found", "definition": "The same equation's energy, to the lowest product of a separate search over sites and conformers, which a learned potential proposed and DFT relaxed. No path to that product was calculated. This case's series take this value. Its route or site, before it relaxed: at an NH₂ bonded to one Si, with that group's own hydrogen. In it N134 is bonded to H140, Si86 and Hf160; Hf160 is bonded to N190, N134, N181, C164, C165, C163, C161 and C162.", "eV": {"r²SCAN+rVV10": -0.5, "HSE06-D3(BJ)": -0.67, "rev-vdW-DF2": -0.33, "RPBE": 0.66, "ωB97M-V": -0.63}, "agreement": "The slab's 4 methods with dispersion agree on the sign, and span 0.34 eV, or 68% of r²SCAN+rVV10's value. RPBE, without dispersion, has the opposite sign to r²SCAN+rVV10."}, {"quantity": "reaction energy before anything leaves", "definition": "The energy of the path's end less that of the reactants apart.", "eV": {"r²SCAN+rVV10": 0.01, "HSE06-D3(BJ)": -0.07, "rev-vdW-DF2": 0.27, "RPBE": 2.45, "ωB97M-V": -0.17}, "agreement": "The slab's 4 methods with dispersion disagree on the sign, and span 0.44 eV."}, {"quantity": "desorption energy of what leaves", "definition": "The energy of the products apart less that of the path's end. It includes the surface's relaxation afterwards, and no barrier to it was searched for.", "eV": {"r²SCAN+rVV10": -0.43, "HSE06-D3(BJ)": -0.55, "rev-vdW-DF2": -0.56, "RPBE": -1.76, "ωB97M-V": -0.36}, "agreement": "The slab's 4 methods with dispersion agree on the sign, and span 0.20 eV, or 47% of r²SCAN+rVV10's value. RPBE, without dispersion, has the same sign as r²SCAN+rVV10.", "zero_point_term_to_add_eV": {"r²SCAN+rVV10": -0.09}}], "rate_constants": {"about": "log₁₀ of rates in s⁻¹ over one saddle at one site, by harmonic transition-state theory. Each takes its method's energies, and r²SCAN+rVV10's quantum vibrations of the atoms that the zero-point terms cover, with those under 50 cm⁻¹ raised to that. The spread is that of the methods with dispersion. It isn't the whole error, since tunnelling, other paths, anharmonic motion and the other atoms' entropy are left out. None is given where a barrier is too low for the theory, or from a molecule that the method binds by under 3kT. They haven't been checked against measurements, and aren't rates of growth or etching.", "tables": [{"of": "From the adsorbed complex over the saddle. The molecule can desorb instead, so this doesn't rank gases by how readily they react.", "rates": [{"celsius": 100, "log10_per_second": {"r²SCAN+rVV10": -2.0, "HSE06-D3(BJ)": -1.9, "rev-vdW-DF2": -3.1, "RPBE": null, "ωB97M-V": -2.3}, "spread_in_decades": 1.2}, {"celsius": 200, "log10_per_second": {"r²SCAN+rVV10": 1.1, "HSE06-D3(BJ)": 1.2, "rev-vdW-DF2": 0.2, "RPBE": null, "ωB97M-V": 0.8}, "spread_in_decades": 1.0}, {"celsius": 300, "log10_per_second": {"r²SCAN+rVV10": 3.1, "HSE06-D3(BJ)": 3.2, "rev-vdW-DF2": 2.4, "RPBE": null, "ωB97M-V": 2.9}, "spread_in_decades": 0.8}, {"celsius": 400, "log10_per_second": {"r²SCAN+rVV10": 4.5, "HSE06-D3(BJ)": 4.6, "rev-vdW-DF2": 3.9, "RPBE": null, "ωB97M-V": 4.3}, "spread_in_decades": 0.7}]}]}, "states": {"about": "All of these are r²SCAN+rVV10's, unless a key names another method. An atom's number is its place in the cell, and a bonded neighbour is any atom within about 1.3 times the sum of the covalent radii, which at a saddle can be a mere contact. Energies count from the surface before the step, with any arriving gas far away. An imaginary wavenumber is from DFT's curvature along a direction that the optimiser's model gave, so its size is a lower limit. Stiff vibrations are the harmonic ones above 1300 cm⁻¹, of the atoms around the reacting bonds alone. A slab's gap and edges are those of the whole thin slab at its k-points, surface states and underside included, so they aren't the material's own. Where a molecule has no bound empty level, its LUMO is a state of its box. The dipole is the whole cell's, and is positive where its positive end is on top.", "in_order": [{"state": "the surface before the step", "is": "a minimum", "lengths_Å": {"N143–H147": 1.01}, "stiff_vibrations_per_cm": [1532, 1537, 3524, 3525, 3624, 3625], "bonded_neighbours_Å": {"N134": "H140 1.01, H137 1.01, Si86 1.73", "N143": "H149 1.01, H147 1.01, Si89 1.73", "H147": "N143 1.01"}, "bader_charges_e": {"N134": -1.57, "N143": -1.57, "H147": 0.36}, "gap_eV": {"r²SCAN+rVV10": 3.73, "HSE06-D3(BJ)": 4.21}, "band_edges_from_the_vacuum_eV": {"r²SCAN+rVV10": {"highest_filled": -4.25, "lowest_empty": -0.52}, "HSE06-D3(BJ)": {"highest_filled": -4.84, "lowest_empty": -0.63}}, "dipole_e_Å": 0.76}, {"state": "the arriving gas", "is": "a molecule of HfC₁₁H₂₃N₃", "lengths_Å": {"Hf160–N181": 2.05}, "bonded_neighbours_Å": {"Hf160": "N190 2.04, N172 2.04, N181 2.05, C164 2.51, C163 2.53, C165 2.54, C161 2.56, C162 2.56", "N181": "C180 1.45, C182 1.45, Hf160 2.05"}, "bader_charges_e": {"Hf160": 2.35, "N181": -1.26}, "homo_lumo_gap_eV": {"r²SCAN+rVV10": 3.83, "HSE06-D3(BJ)": 4.6}}, {"state": "the adsorbed complex", "is": "a minimum off the path, the lowest that was found with the gas whole, which may lie at another site", "energy_eV": -0.89, "lengths_Å": {"Hf160–N181": 2.05, "N172–H155": 2.32, "N181–H137": 2.33}, "bonded_neighbours_Å": {"H137": "N134 1.01", "H155": "N152 1.01", "Hf160": "N190 2.04, N172 2.04, N181 2.05, C164 2.54, C163 2.55, C165 2.55, C161 2.55, C162 2.55", "N172": "C171 1.45, C173 1.45, Hf160 2.04", "N181": "C182 1.45, C180 1.45, Hf160 2.05"}, "bader_charges_e": {"H137": 0.39, "H155": 0.39, "Hf160": 2.35, "N172": -1.25, "N181": -1.25, "sum over the atoms from the gas": 0.01}, "gap_eV": {"r²SCAN+rVV10": 3.39, "HSE06-D3(BJ)": 3.86}, "dipole_e_Å": 0.82}, {"state": "the path's start", "is": "a minimum", "energy_eV": -0.73, "lengths_Å": {"H147–N181": 2.63, "Hf160–N143": 4.53, "N143–H147": 1.01, "Hf160–N134": 4.33, "Hf160–N181": 2.07}}, {"state": "the saddle", "is": "a saddle", "energy_eV": 0.28, "lengths_Å": {"H147–N181": 1.26, "Hf160–N143": 2.52, "N143–H147": 1.34, "Hf160–N134": 4.49, "Hf160–N181": 2.26}, "angles_deg": {"N143–H147–N181": 149, "Hf160–N181–H147": 77, "H147–N143–Hf160": 66, "N181–Hf160–N143": 63}, "imaginary_wavenumber_per_cm": 1145, "bonded_neighbours_Å": {"N134": "H140 1.00, H137 1.01, Si86 1.71", "N143": "H149 1.02, H147 1.34, Si89 1.74, Hf160 2.52", "H147": "N181 1.26, N143 1.34, Hf160 2.33", "Hf160": "N172 2.04, N190 2.11, N181 2.26, N143 2.52, H147 2.33, C164 2.48, C165 2.50, C163 2.53, C161 2.53, C162 2.54, C171 2.85", "N181": "H147 1.26, C180 1.46, C182 1.47, Hf160 2.26"}, "bader_charges_e": {"N134": -1.62, "N143": -1.76, "H147": 0.47, "Hf160": 2.39, "N181": -1.23}, "gap_eV": {"r²SCAN+rVV10": 3.35, "HSE06-D3(BJ)": 4.06}, "dipole_e_Å": 0.59}, {"state": "the path's end", "is": "a minimum", "energy_eV": 0.01, "lengths_Å": {"H147–N181": 1.02, "Hf160–N143": 2.3, "N143–H147": 2.09, "Hf160–N134": 4.48, "Hf160–N181": 2.4}, "bonded_neighbours_Å": {"N134": "H140 1.00, H137 1.01, Si86 1.71", "N143": "H149 1.02, Si89 1.72, Hf160 2.30", "H147": "N181 1.02", "Hf160": "N172 2.04, N190 2.17, N143 2.30, N181 2.40, C164 2.48, C165 2.52, C163 2.53, C161 2.55, C162 2.55, C171 2.79", "N181": "H147 1.02, C180 1.48, C182 1.48, Hf160 2.40"}, "bader_charges_e": {"N134": -1.63, "N143": -1.82, "H147": 0.41, "Hf160": 2.41, "N181": -1.13}, "gap_eV": {"r²SCAN+rVV10": 3.31, "HSE06-D3(BJ)": 3.83}, "dipole_e_Å": 0.59}, {"state": "the surface after the step", "is": "a minimum", "lengths_Å": {"Hf160–N143": 2.06, "Hf160–N134": 4.32}, "stiff_vibrations_per_cm": [1537, 3320, 3489, 3633], "bonded_neighbours_Å": {"N134": "H140 1.01, H137 1.01, Si86 1.72", "N143": "H149 1.03, Si89 1.73, Hf160 2.06", "Hf160": "N190 2.05, N143 2.06, N172 2.07, C164 2.50, C165 2.51, C163 2.53, C161 2.54, C162 2.54"}, "bader_charges_e": {"N134": -1.6, "N143": -1.81, "Hf160": 2.37}, "gap_eV": {"r²SCAN+rVV10": 3.42, "HSE06-D3(BJ)": 4.11}, "band_edges_from_the_vacuum_eV": {"r²SCAN+rVV10": {"highest_filled": -4.27, "lowest_empty": -0.85}, "HSE06-D3(BJ)": {"highest_filled": -4.86, "lowest_empty": -0.75}}, "dipole_e_Å": 0.74}, {"state": "the leaving gas", "is": "a molecule of C₂H₇N", "lengths_Å": {"H147–N181": 1.01}, "bonded_neighbours_Å": {"H147": "N181 1.01", "N181": "H147 1.01, C182 1.45, C180 1.45"}, "bader_charges_e": {"H147": 0.34, "N181": -1.03}, "homo_lumo_gap_eV": {"r²SCAN+rVV10": 5.14, "HSE06-D3(BJ)": 5.59}}]}, "structures": {"about": "Positions in Å of the reacting groups and the atoms that hold them, with the vacuum along +z. The slab is periodic in its plane, so two bonded atoms may be printed a cell apart. The minima and saddles are r²SCAN+rVV10's.", "the path's start": "Si86 1.54 9.81 13.01; Si89 3.89 11.62 13.01; N134 2.12 8.98 14.41; H137 1.96 9.50 15.27; H140 1.81 8.03 14.51; N143 4.30 12.53 14.42; H147 3.77 12.32 15.25; H149 5.26 12.77 14.61; Hf160 2.60 10.89 18.28; C161 3.92 8.80 18.66; C162 4.22 9.16 17.32; C163 4.92 10.38 17.35; C164 5.06 10.78 18.70; C165 4.44 9.80 19.52; H166 3.38 7.92 18.98; H167 3.95 8.61 16.43; H168 5.27 10.92 16.48; H169 5.53 11.69 19.06; H170 4.37 9.82 20.59; C171 -0.20 10.47 17.25; N172 1.07 9.78 17.44; C173 0.86 8.36 17.27; H174 -0.58 10.35 16.22; H175 -0.97 10.08 17.93; H176 -0.12 11.54 17.44; H177 0.25 7.94 18.09; H178 0.33 8.14 16.33; H179 1.81 7.81 17.24; C180 3.98 13.67 17.39; N181 2.81 12.84 17.64; C182 1.65 13.72 17.74; H183 4.87 13.07 17.23; H184 3.84 14.30 16.49; H185 4.17 14.35 18.23; H186 1.42 14.20 16.77; H187 0.76 13.18 18.07; H188 1.83 14.53 18.47; C189 0.79 10.36 20.75; N190 1.66 11.28 20.05; C191 2.14 12.32 20.94; H192 -0.09 10.88 21.16; H193 0.43 9.59 20.07; H194 1.29 9.86 21.59; H195 2.79 13.02 20.41; H196 2.71 11.91 21.79; H197 1.30 12.89 21.37", "the saddle": "Si86 1.54 9.79 13.02; Si89 3.90 11.61 13.12; N134 2.12 8.97 14.40; H137 2.45 9.50 15.19; H140 1.88 8.01 14.59; N143 4.33 12.34 14.63; H147 3.68 13.29 15.32; H149 5.28 12.69 14.52; Hf160 4.19 11.89 17.11; C161 5.77 10.48 18.49; C162 6.01 10.11 17.14; C163 6.55 11.23 16.48; C164 6.62 12.30 17.41; C165 6.15 11.82 18.66; H166 5.34 9.84 19.25; H167 5.79 9.16 16.70; H168 6.81 11.28 15.43; H169 6.98 13.30 17.20; H170 6.08 12.39 19.57; C171 1.55 10.84 17.15; N172 2.90 10.30 17.14; C173 2.90 8.92 17.57; H174 0.90 10.32 16.42; H175 1.09 10.76 18.14; H176 1.55 11.90 16.89; H177 2.56 8.83 18.62; H178 2.22 8.31 16.97; H179 3.90 8.49 17.50; C180 4.53 14.98 16.24; N181 3.52 13.93 16.39; C182 2.20 14.45 16.77; H183 5.43 14.56 15.79; H184 4.18 15.77 15.57; H185 4.81 15.44 17.19; H186 1.47 14.28 15.98; H187 1.84 13.98 17.68; H188 2.25 15.53 16.95; C189 3.11 11.67 20.00; N190 3.38 12.60 18.92; C191 3.64 13.89 19.51; H192 2.26 12.01 20.61; H193 2.88 10.67 19.63; H194 3.97 11.58 20.70; H195 3.85 14.64 18.75; H196 4.49 13.87 20.21; H197 2.77 14.25 20.09", "the path's end": "Si86 1.54 9.79 13.02; Si89 3.90 11.62 13.14; N134 2.10 8.97 14.40; H137 2.48 9.50 15.17; H140 1.90 8.01 14.59; N143 4.29 12.39 14.63; H147 3.13 13.94 15.43; H149 5.22 12.79 14.50; Hf160 4.18 12.06 16.91; C161 5.83 10.79 18.37; C162 6.04 10.32 17.05; C163 6.53 11.39 16.28; C164 6.60 12.53 17.11; C165 6.19 12.15 18.41; H166 5.44 10.21 19.19; H167 5.82 9.33 16.70; H168 6.75 11.36 15.22; H169 6.93 13.51 16.81; H170 6.13 12.79 19.28; C171 1.62 10.96 17.06; N172 2.97 10.42 17.04; C173 2.99 9.06 17.54; H174 0.96 10.44 16.35; H175 1.17 10.92 18.06; H176 1.62 12.02 16.78; H177 2.64 9.01 18.58; H178 2.32 8.41 16.96; H179 3.99 8.64 17.49; C180 4.36 15.23 16.31; N181 3.28 14.23 16.39; C182 2.01 14.72 16.97; H183 5.12 14.87 15.61; H184 3.98 16.18 15.92; H185 4.83 15.39 17.28; H186 1.20 14.55 16.26; H187 1.79 14.19 17.89; H188 2.07 15.79 17.18; C189 3.21 11.80 19.85; N190 3.40 12.77 18.80; C191 3.65 14.03 19.46; H192 2.36 12.08 20.50; H193 3.00 10.80 19.46; H194 4.09 11.71 20.52; H195 3.79 14.85 18.77; H196 4.55 13.99 20.11; H197 2.82 14.30 20.13"}, "notes_on_the_results": {"doubts": ["The products apart lie below the path's end, so the surface or the molecule has rearranged, and the desorption energy is no plain binding energy."]}, "run_times": ["search for the step's paths with the learned potential PET-MAD and D3(BJ) (197 atoms): 6,647 s on 16 vCPUs (Intel Xeon).", "first guesses at the step's saddles with the learned potential PET-MAD and D3(BJ) (197 atoms): 929 s on 16 vCPUs (AMD EPYC).", "searches for saddles and their ends with a learned potential, and not DFT, 3 runs (197 atoms): 38 to 425 s each on one shared H100.", "turning groups about their bonds, with no energies: 5 s on 4 vCPUs (AMD EPYC).", "relaxations with a learned potential, and not DFT, 2 runs (187 to 197 atoms): 43 to 82 s each on one shared H100.", "checks of the proposed structures with the learned potential PET-MAD and D3(BJ), 2 runs (197 atoms): 87 to 497 s each on 8 vCPUs (AMD EPYC).", "r²SCAN+rVV10 relaxation in our DFT code, with the learned potential PET-MAD choosing the steps, 10 runs (159 to 197 atoms): 35 to 168 s each on 16 vCPUs (AMD EPYC).", "r²SCAN+rVV10 single point in our DFT code, with a search for lower electronic states, 13 runs (159 to 197 atoms): 53 to 150 s each on 16 vCPUs (AMD EPYC).", "r²SCAN+rVV10 relaxation of a molecule in our DFT code, with the learned potential PET-MAD choosing the steps (38 atoms): 113 s on 16 vCPUs (AMD EPYC).", "r²SCAN+rVV10 single point of a molecule in our DFT code, with a search for lower electronic states (38 atoms): 42 s on 16 vCPUs (AMD EPYC).", "r²SCAN+rVV10 search for saddles and their ends in our DFT code, with the learned potential PET-MAD choosing the steps (197 atoms): 2,827 s on 16 vCPUs (AMD EPYC).", "search for the lowest product with the learned potential PET-MAD and D3(BJ) (197 atoms): 811 s on 16 vCPUs (Intel Xeon).", "r²SCAN+rVV10 relaxation of a molecule in our DFT code, with the learned potential PET-MAD choosing the steps, 2 runs (10 atoms): 31 to 32 s each on 8 vCPUs (Intel Xeon).", "r²SCAN+rVV10 single point of a molecule in our DFT code, with a search for lower electronic states, 2 runs (10 atoms): 23 to 24 s each on 8 vCPUs (AMD EPYC).", "rev-vdW-DF2 single point in our DFT code, with a search for lower electronic states, 2 runs (159 to 187 atoms): 37 to 57 s each on 16 vCPUs (AMD EPYC).", "RPBE single point in our DFT code, with a search for lower electronic states, 2 runs (159 to 187 atoms): 23 to 56 s each on 16 vCPUs (AMD EPYC).", "HSE06-D3(BJ) single point in our DFT code, with a search for lower electronic states, 2 runs (159 to 187 atoms): 14 to 16 s each on one H200.", "ωB97M-V single point in our DFT code, with a search for lower electronic states, 2 runs (159 to 187 atoms): 23 to 36 s each on one H200.", "rev-vdW-DF2 single point of a molecule in our DFT code, with a search for lower electronic states (38 atoms): 29 s on 16 vCPUs (AMD EPYC).", "RPBE single point of a molecule in our DFT code, with a search for lower electronic states (38 atoms): 16 s on 16 vCPUs (AMD EPYC).", "HSE06-D3(BJ) single point of a molecule in our DFT code, with a search for lower electronic states (38 atoms): 14 s on one H200.", "ωB97M-V single point of a molecule in our DFT code, with a search for lower electronic states (38 atoms): 42 s on one H200.", "rev-vdW-DF2 single point of a molecule in our DFT code, with a search for lower electronic states (10 atoms): 20 s on 8 vCPUs (Intel Xeon).", "RPBE single point of a molecule in our DFT code, with a search for lower electronic states (10 atoms): 12 s on 8 vCPUs (Intel Xeon).", "HSE06-D3(BJ) single point of a molecule in our DFT code, with a search for lower electronic states (10 atoms): 26 s on 8 vCPUs (AMD EPYC).", "ωB97M-V single point of a molecule in our DFT code, with a search for lower electronic states (10 atoms): 66 s on 8 vCPUs (Intel Xeon).", "rev-vdW-DF2 single points on 4 structures in our DFT code, with a search for lower electronic states (197 atoms): 316 s on 16 vCPUs (AMD EPYC).", "RPBE single points on 4 structures in our DFT code, with a search for lower electronic states (197 atoms): 181 s on 16 vCPUs (AMD EPYC).", "HSE06-D3(BJ) single points on 4 structures in our DFT code, with a search for lower electronic states (197 atoms): 55 s on one H200.", "ωB97M-V single points on 4 structures in our DFT code, with a search for lower electronic states (197 atoms): 107 s on one H200.", "r²SCAN+rVV10 force constants by finite differences in our DFT code, 6 runs (38 to 197 atoms): 464 to 1,419 s each on 16 vCPUs (AMD EPYC).", "r²SCAN+rVV10 force constants by finite differences in our DFT code (10 atoms): 241 s on 8 vCPUs (AMD EPYC)."]}